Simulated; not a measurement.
{"formula": "FeCo6Ga5", "space_group": "Cmmm", "property": "magnetic ground state among collinear orders", "method": {"name": "r²SCAN", "program": "dft", "known_error": "On metals of V to Ni other than oxides and halides in our tests, it told rightly whether a magnet has a net moment or is an antiferromagnet in 82 of 96, made strong magnets' net moments 14% too large on average, and gave moments to 13 of 22 that have no magnetic order. Its competing phases and elements may have used one too. Put on one zero, their energies agreed within 0.13 meV per atom in nine of ten, but about one magnetic run in fifty ended in another state."}, "notes": ["The moments are spins alone, and a site's is that within a sphere whose radius is about 0.4 of its atom's shortest bond.", "A label such as Co1 counts that element's sites, in the structure's order.", "r²SCAN puts the magnetic metals Cr, Fe and Co too low in energy beside many of their compounds, so one that has been made can seem unstable, most of all where that element is among its competing phases.", "r²SCAN can give a metal moments that are too large, or that the real one lacks, and can choose the wrong order."], "caution": "Some of these results are doubtful; see the notes after them.", "values": {"magnetic_order": "antiferromagnetic", "kind_of_order_is_decided_in_this_method": true, "net_moment_μB_per_formula_unit": 0.0, "site_moments_μB": {"Fe": [3.06, -3.06], "Co1": [1.14, -1.14], "Co2": [0.88, -0.88], "Ga2": [0.04, -0.04]}, "list_of_orders": [{"order": "the ground state's order (spins opposed in half of the Co1–Co1 pairs at 2.84 Å and none of the Co1–Fe pairs at 6.22 Å)", "energy_meV_per_magnetic_atom": -9.5}, {"order": "spins opposed in none of the Co1–Co1 pairs at 2.84 Å and half of the Co1–Fe pairs at 6.22 Å", "energy_meV_per_magnetic_atom": -5.2}, {"order": "parallel spins", "energy_meV_per_magnetic_atom": 0}]}, "structure": {"cell": {"a": 4.075, "b": 12.253, "c": 5.594}, "sites": [["Fe", "2a", 0, 0, 0], ["Co", "4l", 0, 0.5, 0.2505], ["Co", "8n", 0, 0.1659, 0.2497], ["Ga", "2d", 0, 0, 0.5], ["Ga", "4i", 0, 0.3359, 0], ["Ga", "4j", 0, 0.3322, 0.5]], "relaxed_in": "r²SCAN", "starting_structure": "a calculated one from the Alexandria database"}, "ground_state": {"method": "r²SCAN", "program": "dft", "energy_above_hull_meV_per_atom": 20}, "notes_on_the_results": {"notes": ["By their coarse meshes of k-points, the list's energies can be several meV off.", "Spins are parallel out to 2.47 Å, and opposed in half of the Co1–Co1 pairs at 2.80 Å and in half of the Co2–Co2 pairs at 2.80 Å. The spins form (001) layers 1.4 to 2.8 Å apart, three up and three down.", "This is the lowest state found from 37 collinear starts. The list's distances and energies, per Fe or Co atom, are from rougher runs with fewer k-points, on the structure relaxed from parallel spins. With the two compared states relaxed and with the full k-points, this state lies 15.1 meV per Fe or Co atom below parallel spins. The list leaves out further states, from +16.7 up."]}}